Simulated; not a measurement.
{"formula": "LiBa2GaS4", "space_group": "P2_1/m", "property": "lattice thermal conductivity", "of": {"temperature_K": 600}, "method": {"name": "the phonons' Boltzmann equation with three-phonon, four-phonon and isotope scattering, and wave-like tunnelling between branches, on forces from r²SCAN+rVV10", "program": "The DFT code, phono3py 4.13 and FourPhonon 1.3, with our own scripts for the force constants", "known_error": "In our tests near 300 K, some in PBEsol, crystals that were too anharmonic for this method or had imaginary modes came out at 0.3 to 4 times the measured value."}, "notes": ["The crystal is taken as perfectly ordered, and any mixing of its elements on one kind of site, as in a solid solution, would usually lower the conductivity, and greatly if their masses differ widely.", "An element's sites are numbered in the order in which the structure lists them.", "Wavevectors q are in the reciprocal axes of the conventional cell.", "The remaining notes are on the crystal's structure and ground state.", "The gap in r²SCAN+rVV10 is typically 20 to 30% too narrow, by our tests."], "caution": "Some of these results are doubtful; see the notes after them.", "values": {"conductivity_W_per_m_K": null}, "structure": {"cell": {"a": 7.211, "b": 6.952, "c": 8.226, "beta": 106.59}, "sites": [["Li", "2e", 0.2213, 0.25, 0.3055], ["Ba", "2e", 0.745, 0.25, 0.4367], ["Ba", "2e", 0.7599, 0.25, 0.9398], ["Ga", "2e", 0.2234, 0.25, 0.8042], ["S", "2e", 0.3957, 0.25, 0.0847], ["S", "2e", 0.4018, 0.25, 0.6132], ["S", "4f", 0.0116, 0.0011, 0.7471]], "relaxed_in": "r²SCAN+rVV10", "starting_structure": "a calculated one from the Open Quantum Materials Database"}, "ground_state": {"method": "r²SCAN+rVV10", "program": "dft", "energy_above_hull_meV_per_atom": 0, "magnetic_order": "none"}, "notes_on_the_results": {"notes": ["The conductivity isn't settled, since at 600 K the calculated widths of its phonons are on average 12.5% of their frequencies, and we trust this perturbation theory only up to 8%. Without four-phonon scattering, whose calculated rates are unsure once they are so high, the mean width would be 7.2%. The fitted force constants give no imaginary phonon.", "The solution itself came to 0.56 W/(m K), as a mean over directions. That and the figures below may be far off, and count as no values. In our tests, crystals that were too anharmonic mostly came out at 0.4 to 0.9 times their measured conductivities, but CuI at 4 times. The force constants were fitted to the forces in 86 randomly displaced supercells, with Born charges found by perturbation theory with r²SCAN.", "By direction, the solution came to 0.55 W/(m K) along a, 0.54 along b and 0.63 along c, and its principal values are 0.51, 0.54 and 0.65. The lowest lies 17° from the normal to b and c.", "The heat capacity is 1.64 MJ/(m³ K). In displacements as large as classical thermal motion's, the cubic forces are 29% of the harmonic ones. The strongest bonds set that figure, which says little of a loosely held atom. Over all the modes, most of which carry little heat, the phonons' widths are on average 12.5% of their frequencies, and would be 7.2% without four-phonon scattering. Four-phonon collisions make 34% of the scattering of those that carry the heat.", "Half of the heat is carried by phonons below 40 cm⁻¹, and nine tenths below 299, in a spectrum that reaches 447. Half is carried by free paths of over 3.2 nm, in modes that hold 0.84% of the heat capacity. Half is carried by phonons that are faster than 2.1 km/s, and half by those that live longer than 1.6 ps. These medians follow whichever modes still carry the heat, so more scattering can raise them.", "By frequency, in steps of 50 cm⁻¹ from zero, the shares of the heat are 55, 20, 6, 5, 3, 1, 3 and 5%, with 2% above 400. By branch, counted from the lowest at each wavevector, the first 6 carry 15, 30, 7, 4, 3 and 5%, and the other 42 together 36%.", "These are the 8 modes with the largest shares of the heat on this mesh of 441 wavevectors, each with its number of equivalent wavevectors, its frequency, speed and lifetime, and their joint share: branch 2 at q = (1/7, 0, −1/7), ×2, 18 cm⁻¹, 2.3 km/s, 40 ps, 5.7%; branch 2 at q = (0, 0, 1/7), ×2, 18 cm⁻¹, 3.3 km/s, 13 ps, 3.4%; branch 1 at q = (1/7, 1/9, −1/7), ×4, 21 cm⁻¹, 2.2 km/s, 13 ps, 2.8%; branch 2 at q = (1/7, 0, 1/7), ×2, 25 cm⁻¹, 2.6 km/s, 18 ps, 2.5%; branch 2 at q = (1/7, 0, 0), ×2, 22 cm⁻¹, 3.1 km/s, 7.7 ps, 2.1%; branch 2 at q = (0, 1/9, 0), ×2, 13 cm⁻¹, 2.5 km/s, 14 ps, 1.9%; branch 3 at q = (0, 1/9, 0), ×2, 23 cm⁻¹, 4.0 km/s, 5.2 ps, 1.8%; branch 2 at q = (1/7, 1/9, 0), ×4, 25 cm⁻¹, 2.8 km/s, 4.8 ps, 1.8%. The modes nearest Γ also stand for the longer waves that the mesh misses, so their shares, and those of the lowest frequencies, depend on the mesh. The four-phonon rates are sampled at random, so the lifetime and share of a mode that is scattered mostly that way can be far off.", "It would be 56% higher without four-phonon scattering, the same with one isotope of each element, and the same by relaxation times, which treat every collision as resisting the flow. Tunnelling between modes gives 39% of it, or 0.22 W/(m K), which is left out of the shares of the heat above. Our own correction for the longest sound waves, which phono3py's mesh samples poorly, gives 9% of the conductivity. In grains of 100 nm, whose walls scatter every phonon, it is 0.52 W/(m K), or 93% as much. That includes 0.22 W/(m K) of tunnelling, which was calculated again with the walls' scattering added to the modes' widths. Of the heat in those grains, tunnelling aside, half is carried below 50 cm⁻¹ and nine tenths below 325, and the lowest three branches carry 47%. With tunnelling, the conductivity within such a grain is 0.50 W/(m K) along a, 0.51 along b and 0.58 along c. Tunnelling isn't calculated again for the mean values without four-phonon scattering and with one isotope of each element, but is held at 0.22 W/(m K).", "By the fitted force constants, the lowest optical mode at Γ is 25 cm⁻¹, moving the atoms mostly along b, with 68% of its kinetic energy on S (32% on S1 and 24% on S2) and 25% on Ba (14% on Ba1 and 11% on Ba2); and the lowest mode of the waves that double the cell, at q = (1/2, 0, 0), is 15 cm⁻¹, moving the atoms mostly along b, with 82% of its kinetic energy on Ba (41% on Ba2 and 40% on Ba1) and 14% on S (13% on S3). Under 40 cm⁻¹ the fit can be off by tens of cm⁻¹, and can hide a weak instability. A mode can be low because its atoms are heavy, so these shares needn't show which atom is held most loosely.", "At 600 K its phonons are strongly damped. Heat then also shifts their frequencies, which is left out, and can change the value by a third or more.", "A separate calculation of its harmonic spectrum, by frozen waves, found no imaginary mode at its own wavevectors."]}, "run_times": {"this_property": ["Drawing of randomly displaced supercells: 2 s on 4 vCPUs (AMD EPYC).", "r²SCAN+rVV10 single point, 90 runs: from 7 s (48 atoms, 4 k-points) to 32 s (80 atoms, 12 k-points) on 16 vCPUs (AMD EPYC), summing to 21 min.", "r²SCAN DFPT permittivity and Born charges with their ground state (16 atoms, 40 k-points, further k-points of its own for the field's response): 49 s on 16 vCPUs (AMD EPYC).", "phono3py and FourPhonon, phonon Boltzmann transport with three-phonon scattering and randomly sampled four-phonon processes, after a fit of force constants to given forces (16 atoms, 441 three-phonon q-points): 6.8 min on 16 vCPUs (AMD EPYC).", "Together these used 7.6 vCPU-hours."]}}